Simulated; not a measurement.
{"material": "amorphous Al₇₉Hf₂₁ oxynitride with 46% N", "nominal_atomic_percent": {"Al": 34.28, "Hf": 9.11, "N": 26.04, "O": 30.57}, "how_its_cells_were_made": "The learned potential PET-MAD-S 1.6 cooled 6 melts of about 98 atoms (starting temperature 3800 to 4500 K) at 84 to 99 K/ps, with its pressure corrected to DFT's, to 45% of their starting temperature, and then to 300 K in a few ps. VASP, in r²SCAN+rVV10 without spin, then relaxed each glass's atoms and volume at 0 K. Springs kept the hot anions from pairing. So fast a quench leaves more disorder than a real glass has, and the composition may really crystallise or unmix.", "cell": "Number 5 of 6. One cell's values scatter about the glass's.", "atoms_in_the_cell": {"Al": 33, "Hf": 9, "N": 25, "O": 30}, "structure": {"method": "A learned potential's quench, last relaxed in r²SCAN+rVV10 by our DFT code.", "cubic_cell_side_angstrom": 10.409, "positions_angstrom": {"Al": [[7.98, 6.89, 6.95], [3.2, 10.04, 8.12], [9.67, 7.97, 1.61], [0.67, 6.6, 5.83], [5.56, 1.77, 7.04], [3.33, 4.01, 8.23], [3.21, 1.67, 9.52], [7.25, 1.17, 2.02], [3.97, 7.91, 2.2], [8.29, 0.99, 9.25], [2.14, 1.29, 3.69], [7.15, 8.53, 2.38], [7.68, 3.6, 3.59], [1.87, 3.14, 0.92], [4.85, 8.08, 9.62], [2.69, 7.08, 7.99], [5.11, 8.01, 6.48], [9.47, 1.44, 4.37], [9.63, 4.88, 1.07], [7.68, 6.8, 10.01], [2.59, 8.32, 4.65], [10.3, 1.44, 1.29], [3.0, 0.33, 1.17], [1.64, 5.82, 2.75], [5.95, 4.87, 5.43], [5.78, 5.72, 2.89], [3.37, 5.44, 5.34], [5.42, 5.53, 8.15], [5.47, 0.77, 10.07], [0.01, 6.32, 8.64], [0.91, 10.4, 5.7], [9.44, 8.56, 4.81], [3.8, 5.52, 0.38]], "Hf": [[7.93, 3.28, 7.07], [1.0, 3.68, 5.83], [4.93, 0.0, 4.05], [4.36, 3.38, 2.48], [6.61, 3.65, 10.33], [9.18, 5.99, 3.75], [7.71, 10.11, 6.7], [0.48, 9.76, 9.31], [0.03, 3.19, 9.11]], "N": [[5.36, 4.8, 1.25], [1.66, 1.44, 1.9], [4.2, 1.76, 0.7], [10.04, 1.25, 9.86], [4.57, 4.79, 4.06], [4.0, 8.39, 7.96], [2.67, 4.56, 1.68], [7.1, 1.5, 0.19], [2.43, 10.36, 9.83], [0.0, 6.32, 1.94], [4.39, 1.06, 8.26], [2.87, 3.97, 6.43], [9.36, 10.29, 5.4], [5.36, 3.78, 8.75], [6.87, 8.29, 6.65], [0.84, 5.26, 4.46], [2.78, 7.11, 3.31], [2.13, 3.1, 9.39], [9.26, 6.92, 5.68], [0.82, 1.81, 4.83], [6.54, 10.17, 2.88], [3.55, 5.71, 8.89], [8.75, 8.07, 3.22], [7.3, 1.47, 7.72], [7.17, 5.3, 4.09]], "O": [[5.84, 0.48, 5.79], [0.82, 8.41, 5.15], [2.38, 10.16, 4.58], [6.5, 2.67, 2.68], [3.87, 7.32, 0.54], [2.48, 6.89, 6.15], [9.04, 1.27, 2.57], [7.99, 8.02, 0.8], [6.09, 6.81, 9.24], [9.0, 4.21, 2.65], [5.56, 9.48, 10.25], [7.95, 5.27, 0.42], [4.91, 6.11, 6.4], [4.37, 8.65, 5.02], [8.86, 9.85, 8.4], [0.11, 9.21, 0.75], [0.52, 5.43, 7.22], [3.74, 9.65, 2.33], [0.06, 5.12, 9.86], [1.11, 7.69, 8.63], [5.71, 7.46, 2.57], [8.76, 6.9, 8.6], [8.36, 3.5, 9.06], [1.56, 10.22, 7.34], [0.06, 3.25, 0.93], [7.14, 5.29, 7.04], [8.44, 2.75, 4.96], [3.87, 1.75, 3.72], [10.01, 2.93, 7.15], [6.03, 3.22, 6.07]]}}, "density": {"method": "The volume that VASP's r²SCAN+rVV10 gave after the learned potential's quench.", "known_error": "It was 4% from the measured density (root mean square) in 45 oxide glasses and dense films.", "g_per_cm3": 4.9}, "thermal_conductivity": {"method": "Calculated by the harmonic theory of Allen and Feldman, in r²SCAN+rVV10 without spin, by our plane-wave PAW DFT code. That relaxed the cell's atoms again at its volume, to 0.003 eV/Å, and found its force constants by perturbation theory, at 500 eV and Γ. They were interpolated to 4×4×4 wavevectors, with the long-ranged forces of the Born charges. A mode's diffusivity sums its couplings to the others by the heat flux, and we gave that sum's delta function a Gaussian's standard deviation of 1.5 meV, which is four spacings of the lower half of the modes. The modes have Bose–Einstein statistics, and the structure is frozen at every temperature. Anharmonicity, the long free paths of sound waves, any electrons' heat and a film's interfaces are left out.", "known_error": "It usually reads low, and it failed its check on films. For about 55 bulk oxide glasses at room temperature, it gave a median 0.8 of the measured value, and 0.65 to 1.1 for eight in ten. About a quarter of those were measured as diffusivities, which we multiplied by our own heat capacities. For 19 oxide and nitride films the median was 0.8 too, but that range was 0.5 to 1.6, and it predicted the changes between one laboratory's films no better than assuming none. In–Zn and In–Ga–Zn oxides read 0.45 to 0.75, and no oxide of Hf or Zr could be checked. Other temperatures are nearly unchecked, and the cold values can be much lower still, as Si₃N₄'s was at 100 K.", "at_300_k_w_per_m_k": 1.04, "along_x_y_and_z_at_300_k_w_per_m_k": [1.07, 1.0, 1.05], "by_temperature_w_per_m_k": {"100 K": 0.387, "150 K": 0.615, "200 K": 0.798, "250 K": 0.936, "300 K": 1.04, "400 K": 1.17, "500 K": 1.25, "600 K": 1.3}}, "dielectric_response": {"method": "Perturbation theory in r²SCAN+rVV10 by our DFT code, on a shifted 2×2×2 mesh, with the ions' part from the harmonic modes at Γ. One soft mode can dominate that part in a cell.", "known_error": "These weren't themselves checked against measurements. In 356 oxide cells both constants were a median 2% above those of a method in VASP, whose static constant erred by about 25% against measured oxides. That one was 1.6 to 1.8 times too high for five of nine films with much La or Zr, and only 0.4 to 0.6 of the four highest measured constants, those of Nb₂O₅, SrTa₂O₆, LaLuO₃ and a bismuth borate.", "electronic_dielectric_constant": 3.96, "static_dielectric_constant": 11.5, "mean_born_charges_e": {"Al": 2.72, "Hf": 4.37, "N": -2.53, "O": -2.19}}, "run_times": ["r²SCAN+rVV10 relaxation, perturbation theory with a field and Allen–Feldman sums in our DFT code (97 atoms): 391 s on 16 vCPUs (AMD EPYC)."]}